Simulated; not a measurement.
{"formula": "Mn2Rh3Ga", "space_group": "Cmmm", "property": "orbital make-up of the electronic states", "method": {"name": "r²SCAN, with Löwdin's projections of the states", "program": "our DFT code", "known_error": "In our tests on 61 crystals, our DFT code and VASP agreed within 0.05 eV on a centre and 1 point on a share nine times in ten, but another choice of orbitals often changes a share by 10 to 60% of itself, and typically moves a centre by 0.1 eV, or by 0.3 for an early metal's d and 0.7 for a metal's p."}, "notes": ["Our DFT code projects the states on free atoms' orbitals, made orthogonal by Löwdin's method, and our own script averages over energy, so counts and shares are approximate.", "A shell's centre is the mean energy of the middle 80% of its filled states, over all its element's atoms, and its marks are the means around their 10% and 90% points. Its count includes its share of the bonds, so a formally empty shell has one too.", "Energies are from the Fermi level, and states are counted down to −12 eV, or −17 for Ga 4s and Ga 4p. A shell may have gaps between its marks, so its centre is a mean and needn't be a level. Weight in a distant band can pull a mark far out, and the centre too.", "Densities of states are of both spins, and are converged to about 5%, except beside narrow peaks and in dips. Those at the Fermi level are averaged over about 0.1 eV, so beside a steep edge they take in its tail.", "The rest of the states lies in shells that aren't named, such as most elements' outer s, or in no orbital, as between the atoms. Most metals' empty p shells aren't projected on, so their neighbours' counts and shares take in part of that weight.", "The remaining notes are on the crystal's structure and ground state.", "r²SCAN can give a metal moments that are too large, or that the real one lacks, and can choose the wrong order.", "r²SCAN's large moments on Mn made several metals' volumes over 5% too large in our tests."], "values": {"filled_shells": {"Mn 3d": {"electrons_per_atom": 5.5, "centre_eV": -2.71, "lower_mark_eV": -4.6, "upper_mark_eV": -0.9}, "Rh 4d": {"electrons_per_atom": 8.4, "centre_eV": -2.6, "lower_mark_eV": -4.7, "upper_mark_eV": -0.8}, "Ga 4s": {"electrons_per_atom": 1.1, "centre_eV": -7.31, "lower_mark_eV": -9.1, "upper_mark_eV": -2.5}, "Ga 4p": {"electrons_per_atom": 2.3, "centre_eV": -3.86, "lower_mark_eV": -6.5, "upper_mark_eV": -1.0}}, "states_at_the_fermi_level_per_eV_per_atom": 0.37, "mean_states_per_eV_per_atom_in_ranges_from_the_fermi_level": {"−1.5 to 0 eV": 1.05, "−0.3 to 0 eV": 0.45, "0 to 0.3 eV": 0.39, "0 to 1.5 eV": 0.36}, "shares_at_the_fermi_level_percent": {"Rh 4d": 61, "Mn 3d": 22, "Ga 4p": 6, "Ga 4s": 1, "the rest": 10}, "states_at_the_fermi_level_per_eV_per_atom_of_its_element": {"Mn 3d": 0.24, "Rh 4d": 0.45, "Ga 4s": 0.022, "Ga 4p": 0.14}}, "structure": {"cell": {"a": 4.24, "b": 12.771, "c": 6.127}, "sites": [["Mn", "2a", 0, 0, 0], ["Mn", "2d", 0, 0, 0.5], ["Mn", "4i", 0, 0.3323, 0], ["Rh", "4l", 0, 0.5, 0.2507], ["Rh", "8n", 0, 0.1694, 0.2591], ["Ga", "4j", 0, 0.3393, 0.5]], "relaxed_in": "r²SCAN", "starting_structure": "a calculated one from the Alexandria database"}, "ground_state": {"method": "r²SCAN", "program": "our DFT code", "energy_above_hull_meV_per_atom": 6, "magnetic_order": "antiferromagnetic"}, "notes_on_the_results": {"notes": ["Within 1.5 eV of the Fermi level the density of states, per eV and atom and averaged over about 0.1 eV, is highest (1.95) at −1.45 eV. Within 1.5 eV of the Fermi level it is lowest (0.20) at +0.65 eV."]}, "run_times": {"this_property": ["Our DFT code, r²SCAN single point with density of states (24 atoms, 162 k-points, 1,056-point k-mesh for the density of states, spin-polarised): 1.7 min on 16 vCPUs (AMD EPYC)."]}}